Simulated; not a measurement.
{"film": "Mo3Si", "face": "Mo₃Si(110)", "precursor": "MoF6", "co_reactants": ["SiH4", "H2"], "about": "A calculated cycle of thermal atomic layer deposition (ALD), in growth on one face of the film itself, so it says nothing of nucleation on another material. Its values are calculated, and use a measurement only where they say so. The precursor and the process may never have been tried, and volatility wasn't calculated. * marks an adsorbed species, (g) a gas and (s) a solid. Formulas show which atoms are joined, and no multiple bonds.", "caveat": "In rev-vdW-DF2's tests of this slab with Cl, CO and an adatom, a finer k-mesh than the energies' moved an energy of adsorption by up to 0.008 eV (0.5%), a wider cell (where the site was the same) by 0.005 eV (0.3%), and more held layers by 0.05 eV (3.1%), where the percentages are of those energies' mean size.", "series": ["Thermal ALD on Mo₃Si(110) with SiH4 and then H2, in which the metal's precursor changes", "Thermal ALD on Mo₃Si(110) from MoF6, in which the co-reactant changes", "Thermal ALD from MoF6 and SiH4 and then H2, in which the film or its face changes"], "conditions": "MoF6 at 10 Pa for 2 s, then SiH4 at 100 Pa for 10 s, then H2 at 100 Pa for 10 s, each followed by 5 s in vacuum.", "method": {"slab": "The slab was cut from the crystal at rev-vdW-DF2's lattice (a = 4.891 Å), and is 6.7 Å thick, with its lowest 44% of atoms held and Si outermost. In rev-vdW-DF2 it had the lowest surface energy of 15 endings of 5 low-index faces that aren't polar, each in its smallest cell, at chemical potentials midway between those of the film's equilibria with its two neighbouring solids.", "dft": "Plane-wave PAW DFT in our DFT code. Each adsorbed fragment and each step was calculated alone on a slab about 11 to 14 Å wide. Learned potentials proposed poses and paths, and rev-vdW-DF2 gave the structures and the adsorbates' harmonic vibrations. r²SCAN+rVV10, optB88-vdW and RPBE are single points on those. optB88-vdW is close kin to rev-vdW-DF2, so their agreement shows little. RPBE has no dispersion, and can leave a molecule unbound on those structures, which acts as a false barrier to its landing, so its kinetics means little for bulky precursors.", "network": "The steps were listed by rule: the loss of each ligand, the scissions of small fragments, chosen transfers of H and of ligands, and the ways to volatile products. A step outside that list may be faster. A metal complex or silane that any of our cycles doses is taken only in the pose in which it lands, even where a step makes it on the face. Some have a form that is lower by 0.2 to about 2 eV, so such a step can be far too slow.", "rates": "Harmonic transition-state theory, on the adsorbates' own modes less a saddle's lowest, with those under 50 cm⁻¹ raised to that, and ideal gases with their full entropy. There's no tunnelling, and equivalent paths count once. Diffusion and a molecule's landing in its adsorbed state are assumed to have no barrier. An atom joins or leaves a solid, with no barrier, as a bare adatom. On a flat face a lone one usually lies well above the solid, so the last ligand may leave more easily at a real step or island. A metal atom can also do so with one of the face's O, as at a kink, and in a further run with one halogen. Either can give etching, which may or may not be real. Where DFT's layers of a compound film's own elements, or of Al or Zn, gather into islands, atoms also pass straight between those and the solids, which can speed etching as well as growth, though a step's values are a lone adatom's. Other atoms first have to leave theirs.", "simulation": "Our own mean-field rate equations, with 15 sites a nm² and nothing fitted to measurements, ran from the clean face for up to 100 cycles. Residues can go on building up for thousands, so even a growth that isn't marked as still changing may later fall, or stop. By-products never return, one with a metal, Si or B but no C or H leaves no faster than its vapour pressure in that functional allows (where it isn't also a reactant, and the calculated solids and 100 Pa of O2 can make it up; RPBE's is often many powers of ten above the others', and can give false etching), and the face keeps its structure. In a cycle, residues stay on top and block the face, and a solid that their chemical potentials favour is only noted. The precursor was also run by itself, on the steps that all its cycles on this face share, and once more with its metal's carbides, nitrides, oxides and phosphides free to grow and one atomic layer of the film within reach. Any carbon of its own can also become graphite, with no barrier, in a third such run, and in no other. In those three its own O, and its N except on a nitride, are crowded as its other fragments are. No other solid has a surface of its own, so the model can miss the growth of an oxide that ends a real window. The cycles ended sooner only where they repeated exactly, or were very slow to integrate. Any others are marked as still changing if their deposit varied by over 5% plus 0.005 atoms a nm² in the last 30, unless they swing. A swing's mean can depend on the time steps. The metal and each calculated compound of the film's two elements can grow, with no barrier to nucleation or to mixing, though a bare metal atom reaches a compound only through its pure solid, and one atomic layer of the earlier film can react in each cycle, or in the whole of a reactant's run by itself. Many windows rest on that depth. Si or B that nothing takes up stays adsorbed, so its dose limits itself by assumption. Bare foreign adatoms that are under 1e-20 a site name no solid, unless the face also holds islands of them, or bare carbon chains.", "crowding": "A fragment's binding weakens as in DFT's layers of it, or of one with the same two or more atoms other than H, and steeply beyond the densest, which a small cell can make too sharp for a large ligand. Any other, and NH3, is raised by the layer's spreading pressure times its van der Waals footprint, and if it's volatile by at most its binding. Any attraction in DFT's layers is left out, unless single atoms gather into islands. A gas with a calculated vapour pressure counts as volatile above 1e-4 Pa, a sharp switch that can itself start or stop the growth. Only this cycle's own layers lend their curves, so another cycle on this face may crowd the same fragment differently. A molecule that may lie on top of the layer takes almost no room, so one that evaporates slowly can pile up past a layer. A metal complex's saddle is raised as its reactants are, and any other by the mean of its two sides. There are no hydrogen bonds between unlike species, so NH3 and H2O are hindered too much. In 5678 of our rev-vdW-DF2 calculations of a fragment or a saddle in a layer of another, made after this rule was chosen, the mean rise was 0.52 eV, and 0.80 eV by this rule, whose mean error was 0.50 eV (77% of the rises' mean size). 40% of those layers were of O, CO, Cl or F, and 75% on pure metals. A full layer can jam, since a step's products need their whole size in it, which can give a false lack of growth. Growth can be very sensitive to those sizes: making one residue 7% smaller cut one cycle's a hundredfold, and giving fragments that differ only in H their own sizes, in place of one, moved some onsets by over 200 K, in several functionals alike. The model also assumes that H crowds only H, that bare metal atoms crowd only each other, that a co-reactant's own O, N, halogen, Si, B, Al or Zn species crowd only each other (but for O beside a halide or oxide precursor), and that all the rest crowd each other. In DFT's layers those groups do crowd each other. The assumption stands in for a real layer's defects and for reactions on top of it, so the groups' amounts can add up to more than a real face holds. One further run has a single group."}, "checks_against_measurements": ["This model missed our pass mark against published processes (70% of each outcome right, and temperatures within 50 K, better than guessing their median and 75% in order). So did an earlier version, whose cases guided its changes. It ran at its own doses, on flat faces, and is fitted to no case, but wasn't built blind to any. Growth counted, self-limited or not, at any temperature that the paper tried, unless one foreign solid stayed favoured. The figures are rev-vdW-DF2's. Its new cases are too few for a pass. Of 6 processes that grew the metal, it grew it in 3, but all of those are just old cases with one more dose. In 6 that grew an oxide or a nitride, it grew no metal, but nothing else either. For 7 precursors, its temperatures of decomposition were a mean 219 K from the published ones (42% of the absolute temperature; +162 K with its sign), or 120 K (23%; +40 K) if their carbon can become graphite, against 85 K for guessing their median. Many of the published ones are only upper bounds, and one is disputed. On the old cases, which are no test of the changes, it grew the metal in 19 of the 24 that did (RPBE in 4, and rev-vdW-DF2 in 2 if every adsorbate crowds every other), and wrongly in 3 of the 11 that didn't. It was off by 78 K (16%; +58 K) in 18 lowest reported temperatures of growth, against 47 K for guessing, and by 267 K (50%; +255 K) in 8 of decomposition, or 126 K (24%; +37 K) with graphite, against 86 K. Temperatures outside 50 to 650 °C count as those ends, and without graphite 9 of the 15 precursors didn't decompose below 650 °C. Most of the processes that grew the metal burn the ligands of Ru, Rh or Ir, and none confirms the model's growth from a chloride, or of a silicide or an aluminide.", "Against the tabulated enthalpies of 26 whole reactions of 12 precursors (halides, carbonyls and RuO₄), for each molecule of precursor, the mean absolute error was 1.57 eV (47% of the mean size) in rev-vdW-DF2, 1.59 (47%) in r²SCAN+rVV10, 1.94 (57%) in optB88-vdW and 1.76 (52%) in RPBE. Every one was too far uphill in every method, so the methods' spread doesn't show this error. VASP repeated three of them in all but RPBE, and was a further 0.05 to 0.36 eV uphill (2% to 13% of the error). In rev-vdW-DF2, 93 differences between them of over 0.3 eV (5.1 on average) were 15% off, and 95% had the right sign. So rev-vdW-DF2 missed our pass mark (0.5 eV and 15%). For 3 that burn two precursors' ligands, the mean absolute error was 5.53 eV (8.9% of the mean size) in rev-vdW-DF2, 4.46 (7.1%) in r²SCAN+rVV10, 5.67 (9.1%) in optB88-vdW and 4.88 (7.8%) in RPBE. So rev-vdW-DF2 missed our pass mark (the same).", "Against 15 barriers of small molecules on Ru, Rh, Ir and NiAl, derived from measurements (three are those of functionals that match molecular beams, one of them RPBE), the mean absolute error was 0.41 eV (46% of the mean size) in rev-vdW-DF2, 0.50 (55%) in r²SCAN+rVV10, 0.35 (39%) in optB88-vdW and 0.16 (18%) in RPBE. On average rev-vdW-DF2 put the 7 from the gas 0.56 eV (77%) too low, the 5 splittings on the surface 0.29 eV (31%) too low and the 3 recombinations 0.28 eV (22%) too high. In rev-vdW-DF2, 29 differences between them of over 0.2 eV (0.87 on average) were 58% off, and 86% had the right sign. So rev-vdW-DF2 missed our pass mark (0.2 eV and 25%, with differences under 50% off and 85% right in sign). RPBE met it. Trends between faces are barely tested. No measured case had a halogen, a precursor or a large ligand, or was on Mo or a silicide.", "Against 9 binding energies of H, O and small molecules on Ru, Rh and Ir, derived from measurements, the mean absolute error was 0.33 eV (29% of the mean size) in rev-vdW-DF2, 0.49 (43%) in r²SCAN+rVV10, 0.33 (29%) in optB88-vdW and 0.29 (25%) in RPBE. In rev-vdW-DF2, all of them were too strong. RPBE's error is mostly that of NH₃ and two alkanes, which it binds too weakly or not at all. In rev-vdW-DF2, 7 differences between them of over 0.2 eV (0.61 on average) were 25% off, and 100% had the right sign. So rev-vdW-DF2 missed our pass mark (0.2 eV and 25%, with differences under 50% off and 85% right in sign). Trends between faces are barely tested. No measured case had a halogen, a precursor or a large ligand, or was on Mo or a compound."], "this_network": {"fragments": 27, "steps": {"with a saddle": 34, "with no saddle on their lowest proposed path": 2, "dropped, since a fragment of theirs falls apart by itself": 1}, "layers": 7}, "how_steps_are_given": "Each functional's list is the reaction energy and the barrier (electronic, in eV), and log10 of the rate constant per second at 200, 300 and 400 °C. All are for the bare face, and count from reactants that lie apart, so crowding changes them. A rate is the constant times each reactant's coverage, and a landing's is for one site at its dose's pressure. The bonds and the prefactor are rev-vdW-DF2's, and the prefactor goes with the electronic barrier at 300 °C. The lists of fastest steps rank only scissions, chosen transfers and desorption, and not additions or most other reverse steps, which may be faster.", "cycle": {"simulation": "rev-vdW-DF2's at 250 °C", "outcome": "self-limited growth, off the film's composition; a dose converts or removes nearly all of the main solid within reach, so the amounts may depend on that assumed depth", "its last cycle's balance for each Mo atom, to two figures, without traces but with side reactions, which an endless supply of gas can make huge": "2.6 MoF6(g) + 4.3 SiH4(g) → MoSi2(s) + 1.6 MoF5(g) + 1.2 SiF4(g) + 0.41 SiHF3(g) + 0.7 SiF2(g) + 8.5 H2(g)", "route": "One closed route along that cycle's net flows, for one unit of MoSi2. Others run beside it, so its net reaction needn't be the balance. On balance this route takes up no H2.", "net": {"reaction": "MoF6(g) + 7/2 SiH4(g) → MoSi2(s) + 3/2 SiF4(g) + 7 H2(g)", "electronic energy, and free energy at 200, 300 and 400 °C with each gas at 1 bar, in eV": {"rev-vdW-DF2": [-8.1, -10.16, -10.55, -10.95], "r²SCAN+rVV10": [-8.6, -10.66, -11.05, -11.45], "optB88-vdW": [-7.54, -9.59, -9.98, -10.39], "RPBE": [-7.21, -9.26, -9.65, -10.06]}, "agreement": "The functionals agree on the sign at 300 °C, where they differ by up to 1.40 eV, or 14% of its mean size.", "by_other_methods": {"about": "Enthalpy at 298 K, partly from measurement. The gases and the solid's free atoms are in each method, in Gaussians, with rev-vdW-DF2's vibrations. The atoms condense by their elements' measured enthalpies of sublimation (CRC Handbook, 2000), and a compound forms from its elements in rev-vdW-DF2. It has no spin–orbit coupling, whose lowering of a heavy atom would put deposition further downhill. No rate or simulation uses it. Against the tabulated enthalpies of 12 reductions of gaseous halides and oxides by H₂, the mean absolute error was 0.46 eV (20% of the mean size) in ωB97M-V, 0.55 (23%) in ωB97M(2) and 0.35 (15%) in CCSD(T). So ωB97M-V missed our pass mark (0.5 eV and 15%). On the 26 reactions by which the slabs' methods were checked, the mean absolute error was 0.72 eV (21% of the mean size) in ωB97M-V, 0.85 (25%) in ωB97M(2) and 0.32 (9.4%) in CCSD(T). On the 3 that burn ligands, the mean absolute error was 1.68 eV (2.7% of the mean size) in ωB97M-V, 1.68 (2.7%) in ωB97M(2) and 0.32 (2.1%) in CCSD(T) (on the 1 that gave a value). No scored case had Rh or Ir.", "enthalpy_at_25_°C_eV": {"CCSD(T)": -11.29, "ωB97M-V": -10.39, "ωB97M(2)": -10.0}}}, "doses": [{"dose": "MoF6", "sum": "3/4 MoSi2(s) + MoF6(g) → 7/4 Mo(s) + 3/2 SiF4(g)", "steps": [{"step": "MoF6(g) → MoF6*", "rev-vdW-DF2": [-1.98, 0.0, 3.7, 3.7, 3.7], "r²SCAN+rVV10": [-2.59, 0.0, 3.7, 3.7, 3.7], "optB88-vdW": [-2.22, 0.0, 3.7, 3.7, 3.7], "RPBE": [-1.26, 0.0, 3.7, 3.7, 3.7]}, {"step": "MoF6* → MoF5* + F*", "rev-vdW-DF2": [-1.3, 0.56, 5.3, 6.4, 7.1], "r²SCAN+rVV10": [-1.1, 0.92, 1.5, 3.2, 4.4], "optB88-vdW": [-1.13, 0.66, 4.2, 5.5, 6.3], "RPBE": [-0.77, 1.03, 0.3, 2.2, 3.6], "bonds_at_the_saddle": "Mo–F 2.58 Å", "log10_prefactor": 11.3}, {"step": "MoF5* → MoF4* + F*", "note": "In DFT further bonds parted beyond its top.", "rev-vdW-DF2": [-0.73, 0.21, 11.0, 11.4, 11.7], "r²SCAN+rVV10": [-0.6, 0.23, 10.7, 11.2, 11.5], "optB88-vdW": [-0.73, 0.21, 10.9, 11.3, 11.6], "RPBE": [-0.98, 0.12, 12.0, 12.2, 12.3], "bonds_at_the_saddle": "Mo–F 2.96 Å", "log10_prefactor": 13.2}, {"step": "MoF4* → MoF3* + F*", "rev-vdW-DF2": [-0.45, 0.13, 11.2, 11.4, 11.6], "r²SCAN+rVV10": [-0.43, 0.14, 11.1, 11.3, 11.5], "optB88-vdW": [-0.45, 0.13, 11.2, 11.4, 11.6], "RPBE": [-0.55, 0.16, 10.8, 11.1, 11.3], "bonds_at_the_saddle": "Mo–F 3.04 Å", "log10_prefactor": 12.6}, {"step": "MoF3* → MoF2* + F*", "note": "In DFT further bonds parted beyond its top.", "rev-vdW-DF2": [-0.08, 0.08, 12.7, 12.9, 13.0], "r²SCAN+rVV10": [0.05, 0.09, 12.6, 12.8, 12.9], "optB88-vdW": [-0.08, 0.1, 12.5, 12.7, 12.8], "RPBE": [-0.26, 0.0, 13.0, 13.1, 13.1], "bonds_at_the_saddle": "Mo–F 2.54 Å", "log10_prefactor": 13.6}, {"step": "MoF2* → MoF* + F*", "rev-vdW-DF2": [-0.5, 0.07, 11.7, 11.8, 11.9], "r²SCAN+rVV10": [-0.52, 0.09, 11.5, 11.6, 11.7], "optB88-vdW": [-0.49, 0.08, 11.6, 11.8, 11.9], "RPBE": [-0.54, 0.09, 11.5, 11.6, 11.8], "bonds_at_the_saddle": "Mo–F 1.99 Å", "log10_prefactor": 12.4}, {"step": "MoF* → Mo* + F*", "rev-vdW-DF2": [0.46, 1.07, 0.5, 2.5, 3.9], "r²SCAN+rVV10": [0.5, 1.11, 0.0, 2.1, 3.6], "optB88-vdW": [0.44, 1.01, 1.1, 3.0, 4.3], "RPBE": [0.49, 1.1, 0.2, 2.3, 3.7], "bonds_at_the_saddle": "Mo–F 4.24 Å", "log10_prefactor": 11.9}, {"step": "Mo* → Mo(s)", "reaction_energy_eV": {"rev-vdW-DF2": -1.19, "r²SCAN+rVV10": -1.27, "optB88-vdW": -1.19, "RPBE": -1.09}}, {"step": "3/5 MoSi2(s) → 1/5 Mo3Si(s) + Si*", "times": "5/4", "reaction_energy_eV": {"rev-vdW-DF2": 0.23, "r²SCAN+rVV10": 0.28, "optB88-vdW": 0.2, "RPBE": 0.29}}, {"step": "Mo3Si(s) → 3 Mo(s) + Si*", "times": "1/4", "reaction_energy_eV": {"rev-vdW-DF2": 0.87, "r²SCAN+rVV10": 1.03, "optB88-vdW": 0.8, "RPBE": 0.95}}, {"step": "Si* + F* → SiF*", "times": "3/2", "rev-vdW-DF2": [0.08, 0.58, 6.3, 7.4, 8.2], "r²SCAN+rVV10": [0.03, 0.66, 5.4, 6.7, 7.5], "optB88-vdW": [0.04, 0.57, 6.4, 7.5, 8.2], "RPBE": [0.02, 0.62, 5.8, 7.0, 7.8], "bonds_at_the_saddle": "F–Si 1.85 Å", "log10_prefactor": 12.5}, {"step": "SiF* + F* → SiF2*", "times": "3/2", "rev-vdW-DF2": [-0.15, 0.45, 7.6, 8.4, 9.0], "r²SCAN+rVV10": [-0.18, 0.47, 7.3, 8.2, 8.8], "optB88-vdW": [-0.2, 0.46, 7.5, 8.3, 8.9], "RPBE": [-0.13, 0.52, 6.8, 7.8, 8.4], "bonds_at_the_saddle": "F–Si 1.85 Å", "log10_prefactor": 12.3}, {"step": "SiF2* + F* → SiF3*", "times": "3/2", "rev-vdW-DF2": [-0.35, 0.08, 11.5, 11.7, 11.8], "r²SCAN+rVV10": [-0.41, 0.11, 11.2, 11.4, 11.6], "optB88-vdW": [-0.4, 0.08, 11.5, 11.6, 11.7], "RPBE": [-0.32, 0.17, 10.6, 10.9, 11.1], "bonds_at_the_saddle": "Si–F 2.72 Å", "log10_prefactor": 12.4}, {"step": "SiF3* + F* → SiF4*", "times": "3/2", "rev-vdW-DF2": [0.43, 1.08, 0.5, 2.5, 3.9], "r²SCAN+rVV10": [0.26, 1.06, 0.8, 2.7, 4.1], "optB88-vdW": [0.44, 1.1, 0.4, 2.4, 3.8], "RPBE": [0.26, 1.31, -1.9, 0.5, 2.2], "bonds_at_the_saddle": "Si–F 2.03 Å", "log10_prefactor": 12.0}, {"step": "SiF4* → SiF4(g)", "times": "3/2", "rev-vdW-DF2": [0.21, 0.21, 13.0, 13.1, 13.1], "r²SCAN+rVV10": [0.28, 0.28, 12.4, 12.7, 12.9], "optB88-vdW": [0.29, 0.29, 12.2, 12.6, 12.8], "RPBE": [-0.1, 0.0, 13.0, 13.1, 13.1], "log10_prefactor": 15.0}]}, {"dose": "SiH4", "sum": "7/4 Mo(s) + 7/2 SiH4(g) → 7/4 MoSi2(s) + 7 H2(g)", "steps": [{"step": "SiH4(g) → SiH4*", "times": "7/2", "rev-vdW-DF2": [-1.39, 0.0, 5.2, 5.1, 5.1], "r²SCAN+rVV10": [-1.52, 0.0, 5.2, 5.1, 5.1], "optB88-vdW": [-1.25, 0.0, 5.2, 5.1, 5.1], "RPBE": [-0.84, 0.0, 5.2, 5.1, 5.1]}, {"step": "SiH4* → SiH3* + H*", "times": "7/2", "rev-vdW-DF2": [0.13, 0.2, 11.7, 12.0, 12.2], "r²SCAN+rVV10": [0.06, 0.23, 11.3, 11.7, 12.0], "optB88-vdW": [0.25, 0.25, 10.9, 11.4, 11.7], "RPBE": [0.23, 0.23, 11.1, 11.5, 11.9], "bonds_at_the_saddle": "Si–H 2.41 Å", "log10_prefactor": 13.8}, {"step": "SiH3* → SiH2* + H*", "times": "7/2", "rev-vdW-DF2": [0.09, 0.1, 11.9, 12.1, 12.3], "r²SCAN+rVV10": [0.13, 0.13, 11.4, 11.7, 12.0], "optB88-vdW": [0.1, 0.1, 11.8, 12.0, 12.2], "RPBE": [0.14, 0.14, 11.3, 11.6, 11.9], "bonds_at_the_saddle": "Si–H 2.32 Å", "log10_prefactor": 13.0}, {"step": "SiH2* → SiH* + H*", "times": "7/2", "rev-vdW-DF2": [0.23, 0.23, 10.7, 11.2, 11.5], "r²SCAN+rVV10": [0.19, 0.19, 11.1, 11.5, 11.8], "optB88-vdW": [0.29, 0.29, 10.1, 10.6, 11.1], "RPBE": [0.28, 0.28, 10.1, 10.7, 11.1], "bonds_at_the_saddle": "Si–H 2.43 Å", "log10_prefactor": 13.2}, {"step": "SiH* → Si* + H*", "times": "7/2", "rev-vdW-DF2": [0.02, 0.29, 10.3, 10.8, 11.1], "r²SCAN+rVV10": [0.04, 0.39, 9.2, 9.9, 10.3], "optB88-vdW": [0.14, 0.35, 9.6, 10.2, 10.6], "RPBE": [0.16, 0.37, 9.5, 10.1, 10.5], "bonds_at_the_saddle": "Si–H 1.86 Å", "log10_prefactor": 13.3}, {"step": "3 Mo(s) + Si* → Mo3Si(s)", "times": "7/12", "reaction_energy_eV": {"rev-vdW-DF2": -0.87, "r²SCAN+rVV10": -1.03, "optB88-vdW": -0.8, "RPBE": -0.95}}, {"step": "5/4 Mo3Si(s) + Si* → 3/4 Mo5Si3(s)", "times": "7/15", "reaction_energy_eV": {"rev-vdW-DF2": -0.36, "r²SCAN+rVV10": -0.43, "optB88-vdW": -0.37, "RPBE": -0.46}}, {"step": "1/7 Mo5Si3(s) + Si* → 5/7 MoSi2(s)", "times": "49/20", "reaction_energy_eV": {"rev-vdW-DF2": -0.2, "r²SCAN+rVV10": -0.25, "optB88-vdW": -0.17, "RPBE": -0.26}}, {"step": "2 H* → H2*", "times": "7", "rev-vdW-DF2": [-0.2, 0.04, 13.0, 13.1, 13.1], "r²SCAN+rVV10": [-0.16, 0.1, 13.0, 13.1, 13.1], "optB88-vdW": [-0.27, 0.0, 13.0, 13.1, 13.1], "RPBE": [-0.3, 0.0, 13.0, 13.1, 13.1], "bonds_at_the_saddle": "H–H 1.39 Å", "log10_prefactor": 13.4}, {"step": "H2* → H2(g)", "times": "7", "rev-vdW-DF2": [0.38, 0.38, 11.6, 12.2, 12.5], "r²SCAN+rVV10": [0.45, 0.45, 10.9, 11.5, 12.0], "optB88-vdW": [0.32, 0.32, 12.2, 12.6, 12.9], "RPBE": [0.16, 0.16, 13.0, 13.1, 13.1], "log10_prefactor": 15.5}]}]}, "competing_reactions": {"fastest_steps_of_each_reactant_and_ligand": {"MoF6*": [{"step": "MoF6* + SiH3* → MoF5* + SiH3F*", "note": "Its top is the highest of several saddles. In DFT further bonds parted beyond its top.", "rev-vdW-DF2": [-1.59, 0.51, 5.7, 6.7, 7.4], "r²SCAN+rVV10": [-1.41, 0.58, 5.0, 6.1, 6.9], "optB88-vdW": [-1.45, 0.54, 5.4, 6.4, 7.2], "RPBE": [-1.05, 1.07, -0.2, 1.8, 3.2], "bonds_at_the_saddle": "Mo–F 2.04 Å, F–Si 2.13 Å", "log10_prefactor": 11.2}, {"step": "MoF6* → MoF5* + F*", "values": "as above"}, {"step": "MoF6* + Si* → MoF5* + SiF*", "rev-vdW-DF2": [-1.22, 0.73, 4.2, 5.5, 6.5], "r²SCAN+rVV10": [-1.07, 0.99, 1.4, 3.3, 4.6], "optB88-vdW": [-1.09, 0.78, 3.7, 5.2, 6.2], "RPBE": [-0.75, 1.11, 0.2, 2.2, 3.7], "bonds_at_the_saddle": "Mo–F 2.15 Å, F–Si 2.27 Å", "log10_prefactor": 12.0}, {"step": "MoF6* → MoF6(g)", "rev-vdW-DF2": [1.98, 1.98, -5.2, -1.6, 0.8], "r²SCAN+rVV10": [2.59, 2.59, -11.7, -7.0, -3.8], "optB88-vdW": [2.22, 2.22, -7.8, -3.8, -1.0], "RPBE": [1.26, 1.26, 2.5, 4.7, 6.2], "log10_prefactor": 15.7}], "SiH4*": [{"step": "SiH4* → SiH3* + H*", "values": "as above"}, {"step": "SiH4* → SiH4(g)", "rev-vdW-DF2": [1.39, 1.39, 2.0, 4.5, 6.2], "r²SCAN+rVV10": [1.52, 1.52, 0.7, 3.4, 5.3], "optB88-vdW": [1.25, 1.25, 3.5, 5.7, 7.3], "RPBE": [0.84, 0.84, 8.0, 9.4, 10.4], "log10_prefactor": 16.8}, {"step": "SiH4* + F* → SiH3* + HF*", "rev-vdW-DF2": [1.17, 1.66, -3.7, -0.7, 1.4], "r²SCAN+rVV10": [1.15, 1.83, -5.5, -2.2, 0.1], "optB88-vdW": [1.3, 1.72, -4.4, -1.3, 0.9], "RPBE": [1.16, 1.66, -3.6, -0.7, 1.4], "bonds_at_the_saddle": "Si–H 2.21 Å, H–F 1.13 Å", "log10_prefactor": 13.9}], "H2*": [{"step": "H2* → H2(g)", "values": "as above"}, {"step": "H2* → 2 H*", "rev-vdW-DF2": [0.2, 0.24, 10.7, 11.1, 11.3], "r²SCAN+rVV10": [0.16, 0.26, 11.1, 11.4, 11.6], "optB88-vdW": [0.27, 0.27, 9.9, 10.4, 10.7], "RPBE": [0.3, 0.3, 9.7, 10.2, 10.6], "bonds_at_the_saddle": "H–H 1.39 Å", "log10_prefactor": 13.2}, {"step": "H2* + F* → HF* + H*", "rev-vdW-DF2": [1.24, 1.24, 0.5, 2.7, 4.1], "r²SCAN+rVV10": [1.24, 1.26, -0.3, 1.9, 3.5], "optB88-vdW": [1.33, 1.33, -0.5, 2.2, 4.0], "RPBE": [1.23, 1.28, -0.4, 1.8, 3.4], "bonds_at_the_saddle": "H–H 1.05 Å, H–F 1.21 Å", "log10_prefactor": 13.6}]}, "the_precursor_alone": {"about": "One dose and purge of the precursor on the clean face at 400 °C, in rev-vdW-DF2's simulation.", "gases_given_off_less_taken_up_per_nm2": {"MoF6(g)": -9.8, "MoF5(g)": 5.2, "SiF4(g)": 3.8, "MoF4(g)": 0.13}, "left_on_each_nm2": {"F*": 18}, "one_of_its_routes": "MoF6(g) → MoF5(g) + F*", "steps": [{"step": "MoF6(g) → MoF6*", "values": "as above"}, {"step": "MoF6* → MoF5* + F*", "values": "as above"}, {"step": "MoF5* → MoF5(g)", "rev-vdW-DF2": [2.89, 2.89, -10.7, -5.5, -1.9], "r²SCAN+rVV10": [3.13, 3.13, -13.2, -7.6, -3.7], "optB88-vdW": [2.91, 2.91, -11.0, -5.7, -2.1], "RPBE": [1.48, 1.48, 4.3, 6.9, 8.6], "log10_prefactor": 19.9}]}, "by_thermodynamics": {"about": "Each reactant's most favourable overall reaction by itself or with the film, whatever its rate, among the calculated solids and this network's gases, by rev-vdW-DF2's free energy at 300 °C.", "MoF6": {"reaction": "3/2 Mo3Si(s) + MoF6(g) → 11/2 Mo(s) + 3/2 SiF4(g)", "electronic energy, and free energy at 200, 300 and 400 °C with each gas at 1 bar, in eV": {"rev-vdW-DF2": [-4.13, -4.45, -4.52, -4.59], "r²SCAN+rVV10": [-4.44, -4.76, -4.83, -4.9], "optB88-vdW": [-4.38, -4.7, -4.77, -4.84], "RPBE": [-3.94, -4.26, -4.34, -4.4]}, "agreement": "The functionals agree on the sign at 300 °C, where they differ by up to 0.49 eV, or 11% of its mean size."}, "SiH4": {"reaction": "5/4 Mo3Si(s) + SiH4(g) → 3/4 Mo5Si3(s) + 2 H2(g)", "electronic energy, and free energy at 200, 300 and 400 °C with each gas at 1 bar, in eV": {"rev-vdW-DF2": [-0.94, -1.47, -1.57, -1.67], "r²SCAN+rVV10": [-0.94, -1.47, -1.57, -1.67], "optB88-vdW": [-0.76, -1.29, -1.38, -1.49], "RPBE": [-0.76, -1.28, -1.38, -1.49]}, "agreement": "The functionals agree on the sign at 300 °C, where they differ by up to 0.19 eV, or 13% of its mean size."}, "H2": "none"}, "decomposition_in_the_gas": {"method": "Single points in Gaussian bases in our DFT code, on PBE0-D3(BJ) structures, for the single steps that a search with the learned potential OrbMol-v2 found likeliest. Saddles have transition-state theory's rates, and bonds that break without one a ceiling, from rejoining at every collision. The rates are for 10 Pa of the vapour in 100 Pa of N2, and are forward ones alone, so less is lost where the products rejoin. Surfaces, chains and routes of several steps aren't counted, and can be far faster. Against 5 measured rates of silanes' and aluminium alkyls' eliminations at high pressure, the rates were off by a mean factor of 18.1 in ωB97M-V, 19.8 in PBE0-D3(BJ) and 86.0 in r²SCAN-D4. As free-energy barriers, in ωB97M-V, 8 differences between them of over 0.2 eV (0.68 on average) were 29% off, and 100% had the right sign. So ωB97M-V missed our pass mark (tenfold, with differences under 50% off and 85% right in sign). No transition metal's rate was checked, nor the slowing at low pressure. These rates aren't in the simulation.", "MoF6": {"fastest_at_400_°C": "MoF6 → MoF5 + F", "log10 of a ceiling on the calculated channels' forward rate per second at 200, 300 and 400 °C": {"ωB97M-V": [-19.4, -12.8, -8.2], "PBE0-D3(BJ)": [-20.0, -13.2, -8.6], "r²SCAN-D4": [-26.0, -18.2, -12.8], "ωB97M(2)": [-21.4, -14.5, -9.6], "CCSD(T)": [-19.9, -13.2, -8.6]}}, "SiH4": {"fastest_at_400_°C": "SiH4 → SiH2 + H2", "doubts": ["This molecule is one of the check's. At 837 °C and high pressure, ωB97M-V's rate for single molecules is 7.4 times too slow."], "log10 of the calculated channels' forward rate per second at 200, 300 and 400 °C": {"ωB97M-V": [-13.9, -9.4, -6.3], "PBE0-D3(BJ)": [-14.8, -10.2, -6.9], "r²SCAN-D4": [-15.2, -10.5, -7.2], "ωB97M(2)": [-14.9, -10.2, -7.0], "CCSD(T)": [-14.4, -9.8, -6.7]}}, "H2": {"fastest_at_400_°C": "H2 → 2 H", "log10 of a ceiling on the calculated channels' forward rate per second at 200, 300 and 400 °C": {"ωB97M-V": [-39.8, -31.6, -25.8], "PBE0-D3(BJ)": [-38.0, -30.1, -24.5], "r²SCAN-D4": [-39.4, -31.3, -25.6], "ωB97M(2)": [-39.8, -31.6, -25.8], "CCSD(T)": [-40.2, -31.9, -26.1]}}}}, "simulated_growth": {"about": "Simulated every 25 °C. Growth is the metal's atoms a nm² in the last cycle, and counts from 0.15. It's unlimited, as in chemical vapour deposition, if it's over 30 or if a dose of the precursor by itself still deposits over a quarter as much after 200 to 1,900 s of it, on the shared steps, which lack any traps or routes that this cycle's add. That deposit may then still be changing, by tenfold or more. What one reactant deposits otherwise is named at about that share, and etching is a net loss of the metal. Such rates assume an endless supply of gas. Self-limited growth needn't be saturated, since the cycle may clear the residues that stop a reactant by itself. A window is where growth is self-limited, the metal's share of the deposit is within 9 at.% of the film's, the precursor doesn't go on depositing with its residues, and no foreign solid is named. One is named only if it's favoured at the end of every dose (in unlimited growth, of the precursor's), among the elements and the incomplete set of compounds, nearly all binary, that were calculated. The face also has to hold over one atom a nm² of each of its foreign elements, even if only in whole ligands, so a solid may be favoured within a window too. Of several, the one that gains most for each of its atoms is named, though another may be more stable. Where the cycles swing, and no solid passes that test in all of them, one that passes it in over half of them is named. All four functionals put every checked deposition from a halide, a carbonyl or RuO4 too far uphill, by about half of its enthalpy's mean size, so a lack of growth, or etching, may be false even where they agree.", "doubt": "MoF4 leaves as fast as its vapour pressure in the model allows at 225 °C in r²SCAN+rVV10. That rate is an upper bound, and the pressure can be several powers of ten off, so any etching, onset or end of growth there is unsure. In rev-vdW-DF2 at 175 to 400 °C a dose converts or removes nearly all of the main solid in the one layer within reach, so with a deeper reach it might go on. Near or below the simulated amounts of F*, DFT's layers rebuild the face or react, so their saturation is unsure, and a real face may go on reacting.", "rev-vdW-DF2": {"°C": [100, 150, 200, 250, 300, 350, 400], "Mo in a cycle": [0.54, 6.9, 15, 14, 15, 16, 17], "Si in a cycle": [1.1, 14, 30, 29, 30, 32, 34], "Mo from the precursor alone": [0, 0, 0, 0, 0, 0, 0], "at_75_°C_where_the_cycles_give_no_growth": {"left_on_each_nm2": {"Si*": 17, "MoF*": 5.3}, "most_limiting_step": "MoF* → Mo* + F*, in the dose and purge of SiH4. Its barrier on the bare face is 1.07 eV. Made ten times faster both ways, it raises the growth a few cycles later from 0.052 to 0.5, the most of 18 tried that pile up no residue. Over the last 20 of 200 more cycles the mean growth is 0.5 with that haste, and 0.052 without. It makes a bare adatom, which real growth may not need."}}, "r²SCAN+rVV10": {"outcomes": {"50 to 100 °C": "no growth of Mo3Si", "125 to 175 °C": "self-limited growth, off the film's composition", "200 to 650 °C": "self-limited growth, off the film's composition; a dose converts or removes nearly all of the main solid within reach, so the amounts may depend on that assumed depth"}, "°C": [100, 150, 200, 250, 300, 350, 400], "Mo in a cycle": [0.14, 4.5, 16, 13, 13, 14, 16], "Si in a cycle": [0.27, 9.0, 31, 25, 26, 29, 33], "Mo from the precursor alone": [0, 0, 0, 0, 0, 0, 0], "at_100_°C_where_the_cycles_give_no_growth": {"left_on_each_nm2": {"Si*": 18, "MoF*": 5.2}, "most_limiting_step": "MoF* → Mo* + F*, in the dose and purge of SiH4. Its barrier on the bare face is 1.11 eV. Made ten times faster both ways, it raises the growth a few cycles later from 0.14 to 1.1, the most of 22 tried that pile up no residue. Over the last 20 of 200 more cycles the mean growth is 1.1 with that haste, and 0.14 without. It makes a bare adatom, which real growth may not need."}}, "optB88-vdW": {"outcomes": {"50 °C": "no growth of Mo3Si", "75 to 125 °C": "self-limited growth, off the film's composition", "150 to 550 °C": "self-limited growth, off the film's composition; a dose converts or removes nearly all of the main solid within reach, so the amounts may depend on that assumed depth", "575 to 650 °C": "etching; a dose converts or removes nearly all of the main solid within reach, so the amounts may depend on that assumed depth"}, "°C": [100, 150, 200, 250, 300, 350, 400], "Mo in a cycle": [2.5, 13, 13, 14, 15, 16, 17], "Si in a cycle": [5.1, 25, 26, 28, 30, 33, 34], "Mo from the precursor alone": [0, 0, 0, 0, 0, 0, 0], "at_50_°C_where_the_cycles_give_no_growth": {"left_on_each_nm2": {"Si*": 16, "MoF*": 5.3}, "most_limiting_step": "MoF* → Mo* + F*, in the dose and purge of SiH4. Its barrier on the bare face is 1.01 eV. Made ten times faster both ways, it raises the growth a few cycles later from 0.025 to 0.25, the most of 21 tried that pile up no residue. Over the last 20 of 200 more cycles the mean growth is 0.25 with that haste, and 0.025 without. It makes a bare adatom, which real growth may not need."}}, "RPBE": {"outcomes": {"50 to 125 °C": "no growth of Mo3Si", "150 to 175 °C": "self-limited growth, off the film's composition", "200 to 650 °C": "self-limited growth, off the film's composition; a dose converts or removes nearly all of the main solid within reach, so the amounts may depend on that assumed depth"}, "°C": [100, 150, 200, 250, 300, 350, 400], "Mo in a cycle": [0.029, 0.79, 7.2, 8.4, 9.6, 8.8, 8.5], "Si in a cycle": [0.058, 1.6, 14, 17, 19, 18, 17], "Mo from the precursor alone": [0.0053, 0, 0, 0, 0, -0.005, -0.017], "at_125_°C_where_the_cycles_give_no_growth": {"left_on_each_nm2": {"Si*": 9.9, "MoF*": 0.33}, "most_limiting_step": "MoF6* → MoF5* + F*, in the dose and purge of MoF6. Its barrier on the bare face is 1.03 eV. Made ten times faster both ways, it raises the growth a few cycles later from 0.15 to 0.71, the most of 17 tried that pile up no residue. Over the last 20 of 200 more cycles the mean growth is 0.71 with that haste, and 0.15 without."}}, "rev-vdW-DF2, if every adsorbate crowds every other": {"50 to 75 °C": "no growth of Mo3Si", "100 to 150 °C": "self-limited growth, off the film's composition", "175 to 200 °C": "no growth of Mo3Si", "225 to 350 °C": "self-limited growth, off the film's composition; a dose converts or removes nearly all of the main solid within reach, so the amounts may depend on that assumed depth", "375 to 400 °C": "no growth of Mo3Si", "425 to 500 °C": "self-limited growth, off the film's composition", "525 °C": "no growth of Mo3Si", "550 to 650 °C": "etching; a dose converts or removes nearly all of the main solid within reach, so the amounts may depend on that assumed depth"}, "rev-vdW-DF2, if a metal atom can join or leave the film with one halogen, as at a kink": {"50 to 375 °C": "self-limited growth, off the film's composition; a dose converts or removes nearly all of the main solid within reach, so the amounts may depend on that assumed depth", "400 to 650 °C": "etching; a dose converts or removes nearly all of the main solid within reach, so the amounts may depend on that assumed depth"}}, "one_simulated_cycle": {"about": "Cycle 3 of rev-vdW-DF2's simulation at 250 °C, on each nm². Only the largest amounts are given.", "doses": [{"dose": "MoF6", "gases_given_off_less_taken_up": {"MoF6(g)": -37, "MoF5(g)": 22, "SiF4(g)": 18, "SiF2(g)": 10, "MoF4(g)": 0.072}, "left_after_its_purge": {"F*": 18}, "change_in_solids": {"Mo(s)": 19, "MoSi2(s)": -5.0}}, {"dose": "SiH4", "gases_given_off_less_taken_up": {"H2(g)": 120, "SiH4(g)": -62, "SiHF3(g)": 5.9, "SiF2(g)": 0.027, "SiF4(g)": 0.023}, "left_after_its_purge": {"Si*": 18}, "change_in_solids": {"MoSi2(s)": 19, "Mo(s)": -19}}, {"dose": "H2", "gases_given_off_less_taken_up": {}, "left_after_its_purge": {"Si*": 18}, "change_in_solids": {}}]}, "simulated_window_up_to_400_°C": {"rev-vdW-DF2": "none", "r²SCAN+rVV10": "none", "optB88-vdW": "none", "RPBE": "none", "agreement": "No functional has one.", "rev-vdW-DF2, if every adsorbate crowds every other": "none", "rev-vdW-DF2, if a metal atom can join or leave the film with one halogen, as at a kink": "none", "self-limited growth, without the window's other conditions": {"rev-vdW-DF2": "100 to 400 °C", "r²SCAN+rVV10": "125 to 400 °C", "optB88-vdW": "75 to 400 °C", "RPBE": "150 to 400 °C"}}}